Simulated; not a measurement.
{"material": "amorphous Mg₂Sc₂O₅ on monolayer WS₂", "family": "amorphous insulators on monolayer channels", "design": {"channel": "WS2", "host": "Mg", "guest": "Sc", "share": 0.5, "nitrogen": 0}, "what": "one periodic stack of amorphous Mg₂Sc₂O₅ and monolayer WS₂, with two interfaces", "formula": "Mg28Sc28W12H8O74S24", "method": "A stack is periodic, with one perfect trigonal prismatic sheet of 12 formula units between the two faces of a film of the insulator. The film was melted and quenched alone by the learned potential PET-MAD, with every mass set to 25 u, and four hydrogens on each face, which extra anions balance (two H₂O in an oxide). Restraints kept it within 21 Å, the anions apart, and each hydrogen on an anion near its face. That potential, with D3's dispersion, laid the sheet on the film and set the stack's height. Then r²SCAN+rVV10 relaxed its atoms for up to about eight steps at Γ, and r²SCAN at one other k-point lined up the sheet and the film's middle by the potentials at their atoms. The insulator's edges are medians over 6 cells of the glass alone, which PET-MAD quenched and r²SCAN relaxed. They are from PBE0 with 1/ε∞ of exact exchange, in one snapshot of PET-MAD's zero-point and 300 K vibrations. The sheet is cut from the 2H crystal, as r²SCAN+rVV10 relaxes that. Its edges are the free sheet's in HSE06, each moved as spin–orbit coupling moves r²SCAN's. The code is our DFT code, but for the crystal, the spin–orbit shifts and the glass's ε∞, which are VASP's.", "check_against_measurements": {"summary": "This method failed its check, against 20 barriers for holes by photoemission on MoS₂ and WS₂ of one or more layers. A change of insulator was 1.31 eV off (root mean square), where 0.5 was allowed and predicting no change gives 1.28. The values were 1.0 eV off, and the worst, one each of TiO₂ and ZnO, 2.5 eV. Three changes of channel on silica were 0.95 eV off, against 0.57. Six conduction edges by internal photoemission were from 0.4 eV too low to 1.4 eV too high. These figures are from before hydrogen was tethered to the anions in the melt. The channel's gap, which the barrier for electrons subtracts, is unchecked, as are the density, the permittivity and the bonds.", "properties": {}}, "caveats": ["The barriers rest on the dipoles of the film's faces, which the potential and the assumed amount of hydrogen set, and the standard errors leave that out. The potential feels no long-range field, and nothing keeps a film unpolarised. So a stack's barriers are for the film's middle, between faces whose own can differ by 2 eV. An insulator that is grown on a sheet may meet it quite differently, and its screening of the sheet's gap isn't included.", "A stack has a gap if r²SCAN gives it over 0.3 eV at its one k-point. The others are averaged in, and the mean is unsound if they are the majority.", "By our own rule, a cell is partly crystallised if its cations' strongest Bragg peak is over half a perfect crystal's. Glassy ones have 0.15 to 0.4 of it, and some lie between.", "The hybrid's gaps of these glasses can miss those of real films by about 2 eV either way. Silica's is 9.9 eV against a measured 8.9 (Afanas'ev and Stesmans, 2000).", "The quick quench leaves defects in some films, such as molecules of water, or silicon with under four anions."], "this_stack": {"electron_barrier_ev": 2.527, "hole_barrier_ev": 1.153, "r2scan_gap_at_one_k_point_ev": 1.992}, "mean_of_all_stacks": {"electron_barrier_ev": 2.546, "hole_barrier_ev": 1.136, "percent_with_a_gap": 100.0}, "partly_crystallised": false, "strongest_bragg_peak_of_the_cations": 0.257, "closest_pair_across_without_hydrogen": {"atoms": "S–O", "angstrom": 2.85}, "hydrogens_on_no_anion": 0, "oxygens_with_two_or_more_hydrogens": 0, "quench_ps": 14.1, "structure_from_learned_potential": {"lattice_angstrom": [[10.97, 0.0, 0.0], [-5.485, 9.5, 0.0], [0.0, 0.0, 23.68]], "sites_fractional": [["W", 0.1573, 0.679, 0.0651], ["S", 0.8243, 0.3454, 0.9981], ["S", 0.8258, 0.3454, 0.1294], ["W", 0.3245, 0.0121, 0.0643], ["S", 0.9912, 0.6786, 0.9989], ["S", 0.9893, 0.6767, 0.1311], ["W", 0.1566, 0.1769, 0.0626], ["S", 0.8261, 0.845, 0.9986], ["S", 0.8235, 0.8448, 0.1306], ["W", 0.3245, 0.5136, 0.063], ["S", 0.989, 0.177, 0.9973], ["S", 0.9918, 0.1779, 0.1289], ["W", 0.4904, 0.8447, 0.0647], ["S", 0.1564, 0.5133, 0.9986], ["S", 0.1574, 0.5105, 0.1298], ["W", 0.4907, 0.3445, 0.0626], ["S", 0.157, 0.0094, 0.9978], ["S", 0.1589, 0.014, 0.1304], ["W", 0.658, 0.6796, 0.0637], ["S", 0.3242, 0.3461, 0.9965], ["S", 0.3225, 0.3458, 0.1268], ["W", 0.8246, 0.0109, 0.0642], ["S", 0.4922, 0.6807, 0.9976], ["S", 0.4907, 0.6776, 0.1298], ["W", 0.6573, 0.179, 0.0641], ["S", 0.3245, 0.8447, 0.9988], ["S", 0.3249, 0.8459, 0.1309], ["W", 0.8243, 0.5119, 0.064], ["S", 0.491, 0.1775, 0.9976], ["S", 0.4916, 0.1802, 0.1294], ["W", 0.9914, 0.845, 0.0651], ["S", 0.6587, 0.5128, 0.9976], ["S", 0.6548, 0.5116, 0.1287], ["W", 0.9909, 0.3442, 0.0635], ["S", 0.6569, 0.0119, 0.9995], ["S", 0.6582, 0.0124, 0.1303], ["O", 0.0075, 0.1554, 0.588], ["Mg", 0.3768, 0.4642, 0.8411], ["Sc", 0.9545, 0.4872, 0.2651], ["O", 0.2687, 0.3144, 0.6709], ["Sc", 0.8343, 0.9044, 0.4193], ["Mg", 0.8033, 0.1537, 0.4485], ["Mg", 0.7682, 0.8308, 0.5485], ["Sc", 0.0041, 0.2407, 0.7723], ["Mg", 0.3056, 0.1276, 0.286], ["Mg", 0.2802, 0.2836, 0.7502], ["O", 0.127, 0.7655, 0.6163], ["O", 0.4461, 0.8277, 0.4742], ["Sc", 0.9251, 0.5009, 0.4009], ["O", 0.8553, 0.3729, 0.335], ["O", 0.7935, 0.0731, 0.7807], ["O", 0.4013, 0.5149, 0.3029], ["O", 0.6758, 0.1345, 0.5147], ["O", 0.9173, 0.5799, 0.5235], ["Mg", 0.5011, 0.1497, 0.5168], ["O", 0.7443, 0.7213, 0.4758], ["O", 0.3947, 0.6454, 0.6514], ["O", 0.6483, 0.815, 0.7248], ["O", 0.7189, 0.9023, 0.8884], ["O", 0.7108, 0.3862, 0.4381], ["Mg", 0.8118, 0.1173, 0.5663], ["O", 0.3357, 0.5648, 0.4196], ["O", 0.0164, 0.7727, 0.7181], ["O", 0.139, 0.6268, 0.3946], ["O", 0.5643, 0.4159, 0.353], ["Sc", 0.3104, 0.652, 0.8006], ["O", 0.4284, 0.2962, 0.2368], ["O", 0.1817, 0.8435, 0.4864], ["O", 0.9635, 0.2022, 0.6922], ["Sc", 0.7753, 0.0041, 0.6896], ["Mg", 0.7113, 0.846, 0.3084], ["Mg", 0.125, 0.4029, 0.4353], ["Mg", 0.1653, 0.3546, 0.2763], ["O", 0.2233, 0.0675, 0.6309], ["O", 0.8369, 0.8301, 0.808], ["O", 0.258, 0.5351, 0.8736], ["Sc", 0.0479, 0.0799, 0.5158], ["O", 0.1876, 0.9447, 0.8174], ["Sc", 0.0824, 0.1196, 0.6601], ["O", 0.4996, 0.1416, 0.2946], ["Mg", 0.5943, 0.5391, 0.5353], ["Sc", 0.5748, 0.489, 0.2753], ["O", 0.1574, 0.1721, 0.2826], ["O", 0.7336, 0.6619, 0.6015], ["O", 0.1063, 0.4625, 0.6356], ["Sc", 0.0474, 0.5754, 0.5816], ["Sc", 0.9393, 0.7767, 0.6356], ["O", 0.3884, 0.4238, 0.5657], ["O", 0.6997, 0.0027, 0.2779], ["Mg", 0.2458, 0.4827, 0.6888], ["O", 0.8933, 0.3305, 0.576], ["Sc", 0.2239, 0.9419, 0.5658], ["O", 0.7305, 0.4246, 0.2458], ["O", 0.1899, 0.5627, 0.5305], ["Sc", 0.9009, 0.3367, 0.6624], ["O", 0.9117, 0.1186, 0.3903], ["Mg", 0.5177, 0.9744, 0.2875], ["O", 0.6953, 0.9319, 0.6085], ["Sc", 0.3768, 0.415, 0.3789], ["Sc", 0.5905, 0.2447, 0.3806], ["Mg", 0.6866, 0.5482, 0.4198], ["O", 0.6287, 0.8209, 0.3903], ["O", 0.4448, 0.86, 0.818], ["O", 0.9133, 0.9252, 0.676], ["Mg", 0.3534, 0.5836, 0.5733], ["O", 0.2972, 0.1348, 0.5214], ["O", 0.3791, 0.8289, 0.3352], ["Sc", 0.5908, 0.707, 0.6495], ["O", 0.1597, 0.3515, 0.3603], ["O", 0.5619, 0.1844, 0.789], ["Mg", 0.2037, 0.7946, 0.693], ["O", 0.2107, 0.9804, 0.3482], ["Mg", 0.2414, 0.7036, 0.4679], ["O", 0.7044, 0.1504, 0.6774], ["Sc", 0.9451, 0.5718, 0.7443], ["O", 0.9556, 0.2769, 0.2518], ["Mg", 0.7257, 0.1963, 0.7604], ["Sc", 0.2496, 0.0229, 0.4322], ["Sc", 0.3784, 0.2685, 0.6142], ["O", 0.4323, 0.3496, 0.8013], ["O", 0.1591, 0.5355, 0.2737], ["O", 0.5443, 0.7118, 0.5457], ["O", 0.9044, 0.9145, 0.3396], ["O", 0.9873, 0.8838, 0.558], ["O", 0.8769, 0.5178, 0.6598], ["O", 0.038, 0.97, 0.4443], ["O", 0.2261, 0.426, 0.7726], ["O", 0.1679, 0.6475, 0.7494], ["O", 0.6692, 0.113, 0.3805], ["O", 0.4326, 0.0031, 0.58], ["O", 0.3738, 0.9602, 0.7122], ["O", 0.4567, 0.093, 0.434], ["Mg", 0.5386, 0.9121, 0.5472], ["Sc", 0.7859, 0.3707, 0.5152], ["Mg", 0.0219, 0.9206, 0.7667], ["Sc", 0.3891, 0.9969, 0.7909], ["Mg", 0.3345, 0.3193, 0.4908], ["Mg", 0.5073, 0.9353, 0.4053], ["Sc", 0.6409, 0.8812, 0.8139], ["O", 0.5993, 0.547, 0.6967], ["O", 0.5116, 0.6506, 0.8118], ["O", 0.0143, 0.6775, 0.2902], ["Mg", 0.6824, 0.4682, 0.6354], ["O", 0.7138, 0.6841, 0.2801], ["Mg", 0.8912, 0.7374, 0.3191], ["O", 0.5028, 0.4853, 0.4571], ["Mg", 0.0888, 0.3521, 0.5606], ["Mg", 0.9636, 0.7597, 0.4814], ["O", 0.8868, 0.6643, 0.3986], ["Sc", 0.8309, 0.1713, 0.3246], ["Mg", 0.5058, 0.0879, 0.6567], ["O", 0.2849, 0.219, 0.4089], ["O", 0.1419, 0.2849, 0.493], ["O", 0.7586, 0.526, 0.7792], ["Sc", 0.6712, 0.655, 0.7673], ["Sc", 0.2895, 0.6081, 0.3373], ["O", 0.528, 0.2806, 0.6708], ["Sc", 0.0888, 0.1152, 0.3592], ["O", 0.098, 0.1235, 0.759], ["O", 0.909, 0.3677, 0.7537], ["O", 0.9337, 0.3614, 0.4566], ["Sc", 0.5773, 0.3564, 0.7531], ["Mg", 0.1748, 0.7877, 0.3388], ["O", 0.8343, 0.0097, 0.4985], ["O", 0.6065, 0.3592, 0.5578], ["Sc", 0.5233, 0.6944, 0.4567], ["H", 0.7046, 0.4036, 0.2067], ["H", 0.9218, 0.209, 0.2216], ["H", 0.3697, 0.2999, 0.2075], ["H", 0.5552, 0.2176, 0.268], ["H", 0.6987, 0.9384, 0.9218], ["H", 0.2584, 0.5667, 0.9115], ["H", 0.1765, 0.9639, 0.8562], ["H", 0.8381, 0.8422, 0.8486]]}, "structure_after_r2scan": {"lattice_angstrom": [[10.97, 0.0, 0.0], [-5.485, 9.5, 0.0], [0.0, 0.0, 23.68]], "sites_fractional": [["W", 0.1397, 0.6795, 0.0608], ["S", 0.8067, 0.3466, 0.9937], ["S", 0.8084, 0.3457, 0.1258], ["W", 0.3076, 0.0133, 0.0601], ["S", 0.9736, 0.6801, 0.9945], ["S", 0.9728, 0.6784, 0.1275], ["W", 0.14, 0.1789, 0.0591], ["S", 0.8087, 0.8452, 0.9946], ["S", 0.8064, 0.8464, 0.1273], ["W", 0.3067, 0.5141, 0.0595], ["S", 0.9725, 0.1784, 0.993], ["S", 0.9739, 0.1785, 0.1251], ["W", 0.4738, 0.8469, 0.0603], ["S", 0.139, 0.5141, 0.9941], ["S", 0.1397, 0.5118, 0.1265], ["W", 0.4734, 0.346, 0.0597], ["S", 0.1397, 0.011, 0.9939], ["S", 0.1417, 0.0147, 0.1266], ["W", 0.6408, 0.6802, 0.0603], ["S", 0.3074, 0.3472, 0.993], ["S", 0.3054, 0.3466, 0.1248], ["W", 0.806, 0.0116, 0.0599], ["S", 0.4752, 0.6815, 0.9938], ["S", 0.4733, 0.6796, 0.1265], ["W", 0.6399, 0.1793, 0.06], ["S", 0.3064, 0.8456, 0.9941], ["S", 0.3073, 0.8469, 0.1269], ["W", 0.807, 0.5132, 0.0603], ["S", 0.4736, 0.1793, 0.9933], ["S", 0.4742, 0.18, 0.1262], ["W", 0.9737, 0.8459, 0.0613], ["S", 0.6408, 0.5135, 0.9938], ["S", 0.6388, 0.5126, 0.1262], ["W", 0.9739, 0.3459, 0.0595], ["S", 0.6394, 0.0134, 0.9942], ["S", 0.6404, 0.0132, 0.1267], ["O", 0.0105, 0.1527, 0.589], ["Mg", 0.3846, 0.4652, 0.841], ["Sc", 0.9597, 0.4895, 0.267], ["O", 0.2723, 0.3099, 0.6726], ["Sc", 0.8388, 0.902, 0.4196], ["Mg", 0.8052, 0.1498, 0.4487], ["Mg", 0.7722, 0.8285, 0.5492], ["Sc", 0.0072, 0.2393, 0.7734], ["Mg", 0.3164, 0.1324, 0.2863], ["Mg", 0.2824, 0.2792, 0.7519], ["O", 0.1283, 0.7616, 0.6176], ["O", 0.4478, 0.8238, 0.4767], ["Sc", 0.9293, 0.5019, 0.4034], ["O", 0.8625, 0.377, 0.3365], ["O", 0.7995, 0.0712, 0.7842], ["O", 0.4012, 0.5118, 0.3034], ["O", 0.6782, 0.1305, 0.5147], ["O", 0.9216, 0.5761, 0.5229], ["Mg", 0.5031, 0.1452, 0.5188], ["O", 0.7475, 0.7203, 0.4765], ["O", 0.3971, 0.6425, 0.6531], ["O", 0.6536, 0.8128, 0.7261], ["O", 0.7068, 0.9105, 0.8949], ["O", 0.7135, 0.3853, 0.4389], ["Mg", 0.8153, 0.114, 0.5665], ["O", 0.3386, 0.5646, 0.4193], ["O", 0.0159, 0.7685, 0.7197], ["O", 0.1428, 0.6293, 0.3944], ["O", 0.5664, 0.4167, 0.3537], ["Sc", 0.3143, 0.6492, 0.799], ["O", 0.4301, 0.3011, 0.2329], ["O", 0.1847, 0.8419, 0.4871], ["O", 0.9672, 0.1999, 0.6936], ["Sc", 0.7797, 0.0013, 0.6908], ["Mg", 0.7185, 0.8502, 0.3081], ["Mg", 0.1263, 0.3981, 0.4362], ["Mg", 0.1703, 0.3576, 0.2784], ["O", 0.225, 0.0641, 0.6313], ["O", 0.8408, 0.8309, 0.8106], ["O", 0.2715, 0.5418, 0.8752], ["Sc", 0.0524, 0.0772, 0.5168], ["O", 0.192, 0.9472, 0.8186], ["Sc", 0.0858, 0.1173, 0.6609], ["O", 0.5087, 0.1518, 0.2948], ["Mg", 0.5964, 0.5366, 0.5368], ["Sc", 0.5745, 0.4896, 0.2761], ["O", 0.1676, 0.1765, 0.2826], ["O", 0.7371, 0.6592, 0.6028], ["O", 0.1079, 0.4578, 0.6369], ["Sc", 0.0489, 0.5709, 0.583], ["Sc", 0.9416, 0.7735, 0.6368], ["O", 0.3911, 0.4205, 0.5674], ["O", 0.714, 0.011, 0.2771], ["Mg", 0.2492, 0.4763, 0.6887], ["O", 0.8946, 0.3273, 0.5771], ["Sc", 0.226, 0.9376, 0.5668], ["O", 0.7313, 0.4232, 0.2464], ["O", 0.1928, 0.5601, 0.5316], ["Sc", 0.9022, 0.3329, 0.6638], ["O", 0.913, 0.1153, 0.391], ["Mg", 0.5399, 0.9924, 0.2986], ["O", 0.6996, 0.9298, 0.6099], ["Sc", 0.3781, 0.4136, 0.38], ["Sc", 0.5892, 0.245, 0.3823], ["Mg", 0.689, 0.5473, 0.4206], ["O", 0.6326, 0.8216, 0.3912], ["O", 0.4488, 0.855, 0.816], ["O", 0.9177, 0.9234, 0.6777], ["Mg", 0.3563, 0.5808, 0.5745], ["O", 0.2982, 0.1303, 0.5221], ["O", 0.3868, 0.8336, 0.3373], ["Sc", 0.5939, 0.7042, 0.6505], ["O", 0.1587, 0.3437, 0.3617], ["O", 0.565, 0.181, 0.7907], ["Mg", 0.2041, 0.7924, 0.6948], ["O", 0.2184, 0.9838, 0.3482], ["Mg", 0.2432, 0.7014, 0.4689], ["O", 0.7069, 0.1462, 0.68], ["Sc", 0.9468, 0.5678, 0.7459], ["O", 0.9627, 0.2822, 0.2511], ["Mg", 0.7288, 0.192, 0.7628], ["Sc", 0.2534, 0.0208, 0.4331], ["Sc", 0.3817, 0.2646, 0.6156], ["O", 0.4338, 0.3437, 0.8032], ["O", 0.1633, 0.5378, 0.2757], ["O", 0.5477, 0.7086, 0.5474], ["O", 0.91, 0.9144, 0.3397], ["O", 0.9907, 0.8808, 0.5587], ["O", 0.8795, 0.5142, 0.6613], ["O", 0.0433, 0.9708, 0.4442], ["O", 0.2318, 0.4261, 0.7736], ["O", 0.1688, 0.6467, 0.7517], ["O", 0.6665, 0.1094, 0.3767], ["O", 0.4351, 0.9997, 0.582], ["O", 0.3732, 0.9592, 0.7138], ["O", 0.4611, 0.0908, 0.436], ["Mg", 0.5409, 0.9083, 0.5496], ["Sc", 0.787, 0.3669, 0.5161], ["Mg", 0.0249, 0.9191, 0.7676], ["Sc", 0.3927, 0.9944, 0.7925], ["Mg", 0.3383, 0.3163, 0.4921], ["Mg", 0.5091, 0.9357, 0.4095], ["Sc", 0.6451, 0.8773, 0.8157], ["O", 0.6024, 0.544, 0.698], ["O", 0.5253, 0.6508, 0.8147], ["O", 0.0192, 0.6823, 0.2876], ["Mg", 0.6848, 0.4644, 0.6369], ["O", 0.7151, 0.6847, 0.2796], ["Mg", 0.8929, 0.7359, 0.3186], ["O", 0.505, 0.4851, 0.4583], ["Mg", 0.0917, 0.349, 0.5615], ["Mg", 0.9666, 0.7575, 0.4825], ["O", 0.8884, 0.6636, 0.3985], ["Sc", 0.8419, 0.1776, 0.3257], ["Mg", 0.509, 0.0844, 0.6588], ["O", 0.2927, 0.2182, 0.4098], ["O", 0.1458, 0.2824, 0.4938], ["O", 0.7611, 0.5228, 0.7813], ["Sc", 0.6798, 0.6548, 0.7678], ["Sc", 0.2974, 0.615, 0.3385], ["O", 0.5311, 0.2771, 0.6723], ["Sc", 0.0944, 0.1141, 0.3598], ["O", 0.0996, 0.1215, 0.7615], ["O", 0.912, 0.3643, 0.7551], ["O", 0.9351, 0.3572, 0.457], ["Sc", 0.5803, 0.3534, 0.7549], ["Mg", 0.1798, 0.7906, 0.337], ["O", 0.8386, 0.0073, 0.4989], ["O", 0.6085, 0.3555, 0.5589], ["Sc", 0.527, 0.6932, 0.4577], ["H", 0.703, 0.3995, 0.2076], ["H", 0.9187, 0.2052, 0.2247], ["H", 0.35, 0.3044, 0.2183], ["H", 0.5732, 0.2302, 0.2705], ["H", 0.7906, 0.9991, 0.9024], ["H", 0.3065, 0.5998, 0.9084], ["H", 0.1886, 0.99, 0.8536], ["H", 0.8455, 0.8265, 0.8512]]}, "definitions": "The barrier for holes is the channel's valence edge less the insulator's, and that for electrons is the insulator's conduction edge less the channel's. By our own rule, the glass's valence edge passes over one filled level for every 20 anions, which in oxides usually puts it 0.2 to 0.7 eV under the highest, and with nitrogen can put it further. Its conduction edge passes over up to as many empty levels that are spread over fewer than ten atoms.", "run_times": ["r²SCAN and HSE06 on the channel in our DFT code, 2 runs (3 to 12 atoms): 22 to 28 s each on 16 vCPUs (AMD EPYC, Intel Xeon).", "melt, quench and vibrations of the glass with PET-MAD, 6 runs (117 atoms): 1,901 to 2,045 s each on 4 vCPUs (AMD EPYC).", "r²SCAN relaxation of the glass in our DFT code, 6 runs (117 atoms): 92 to 457 s each on 16 vCPUs (AMD EPYC, Intel Xeon).", "levels of the glass in our DFT code, once with HSE06 and twice with dielectric-dependent PBE0, 6 runs (117 atoms): 309 to 605 s each on 16 vCPUs (AMD EPYC, Intel Xeon).", "melt and quench of the film with PET-MAD, 16 runs (138 atoms): 1,009 to 2,768 s each on 4 vCPUs (AMD EPYC, Intel Xeon).", "relaxation of the sheet on the film with PET-MAD and D3, 16 runs (174 atoms): 418 to 771 s each on 4 vCPUs (AMD EPYC).", "r²SCAN+rVV10 relaxation of the stack in our DFT code, 16 runs (174 atoms): 67 to 212 s each on 16 vCPUs (AMD EPYC, Intel Xeon)."]}